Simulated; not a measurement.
{"formula": "La4AuZn3", "space_group": "P4/mmm", "property": "electric field gradients and quadrupole couplings", "method": {"name": "r²SCAN", "program": "dft", "known_error": "These runs use's own PAW data, which differ from the ground state's."}, "notes": ["The gradients are for atoms at rest. Vzz is the tensor's principal value of largest size. A coupling is the size of eQVzz/h, for the isotope's tabulated quadrupole moment Q (Stone, IAEA, INDC(NDS)-0833, 2021). A site's number counts its element's sites in the structure's order.", "Spin–orbit coupling is left out, which can move the gradients at and beside Au. In our tests it moved some heavy elements' by next to nothing, and Bi's in Bi₂Se₃ by over half."], "caution": "Some of these results are doubtful; see the notes after them.", "structure": {"cell": {"a": 3.768, "c": 14.949}, "sites": [["La", "2g", 0, 0, 0.1255], ["La", "2g", 0, 0, 0.375], ["Au", "1c", 0.5, 0.5, 0], ["Zn", "1d", 0.5, 0.5, 0.5], ["Zn", "2h", 0.5, 0.5, 0.2535]], "relaxed_in": "r²SCAN", "starting_structure": "a calculated one from the Alexandria database"}, "values": {"sites": {"La1": {"Vzz_1e21_V_per_m2": 0.3, "asymmetry": 0.0, "isotope": "139La", "quadrupole_coupling_size_MHz": 1.49, "highest_NQR_line_MHz": 0.319}, "La2": {"Vzz_1e21_V_per_m2": 2.72, "asymmetry": 0.0, "isotope": "139La", "quadrupole_coupling_size_MHz": 13.5, "highest_NQR_line_MHz": 2.9}, "Au": {"Vzz_1e21_V_per_m2": -6.13, "asymmetry": 0.0, "Vzz_axis": "along c", "isotope": "197Au", "quadrupole_coupling_size_MHz": 81.0, "highest_NQR_line_MHz": 40.5}, "Zn1": {"Vzz_1e21_V_per_m2": 0.26, "asymmetry": 0.0, "isotope": "67Zn", "quadrupole_coupling_size_MHz": 0.763, "highest_NQR_line_MHz": 0.229}, "Zn2": {"Vzz_1e21_V_per_m2": 0.96, "asymmetry": 0.0, "isotope": "67Zn", "quadrupole_coupling_size_MHz": 2.84, "highest_NQR_line_MHz": 0.852}}}, "ground_state": {"method": "r²SCAN", "program": "dft", "energy_above_hull_meV_per_atom": 11, "magnetic_order": "none"}, "notes_on_the_results": {"notes": ["By Löwdin's projections in the DFT code, Au's d orbitals hold 9.60 electrons, and dxy + dx²−y² − (dxz + dyz)/2 − dz² is +0.01, with z along the axis of Vzz. These counts move charge from anions to cations, so they compare only between sites with like neighbours, and to about 0.03 electron. A positive imbalance makes Vzz more positive, but uneven p orbitals, which aren't counted, often outweigh it.", "The gradient at Au is less sure than the known error says. Those of linear gold(I) were 11 to 38% too small, and those of square-planar gold(III) up to 1.9 mm/s off, most of all where the measured one is near zero.", "At La1, La2, Zn1 and Zn2, a coarser mesh of k-points may change the gradient by up to a quarter, or by 0.04 × 10²¹ V/m² where it is small."]}, "run_times": {"this_property": ["r²SCAN single point with electric field gradients (8 atoms, 1,936 k-points): 2.4 min on 4 vCPUs (Intel Xeon).", "r²SCAN single point with electric field gradients on a coarser k-mesh as a check (8 atoms, 864 k-points): 41 s on 4 vCPUs (Intel Xeon).", "r²SCAN single point (8 atoms, 400 k-points): 35 s on 4 vCPUs (AMD EPYC).", "Together these used 15 vCPU-minutes."]}}